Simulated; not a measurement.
{"formula": "HfSiO4", "space_group": "I4_1/amd", "property": "a dopant's or impurity's charge states, levels and formation energy", "of": {"defect": "C on Si's site"}, "series": ["Guests on Si's site in HfSiO4 (I4_1/amd)", "C on Si's site in different crystals"], "results": {"r²SCAN": {"method": {"name": "r²SCAN supercell at one k-point, searched from several starting structures in PBEsol, corrected for its size, and set against HSE06's band edges, with the energies of the states that are stable or nearly so from a larger supercell of 252 atoms", "program": "VASP 6.6.1 for the supercells and the alignment of the band edges, and our DFT code for the host's permittivities, gap in HSE06 and competing phases, with our own scripts for the search, the relaxations and the size correction", "known_error": "As it's run here, against 16 measured levels of s and p elements on a site (12 in Si or Ge), this method was 0.09 eV off on average, or 7% of the gap (34% at worst), where guessing mid-gap is 31% off. That passed our mark. It gave no value for 2 more. The tests of the method as it's run here weren't blind: the calculation, and our rules for which values count, were refined after results on those cases had been seen, though nothing was fitted to them. Formation energies were checked only for 8 interstitial 3d metals in Si, and were 0.43 eV (16%) from measured ones on average, and mostly too low.", "formation_energies": "They are VASP's, all lowered by 0.11 eV, which is our DFT code's difference from it on single points at a charge of 0, each with its own elements. That is because VASP's PAW files here are lighter. At a charge of −2 the shifted energy still lies about 0.16 eV below our DFT code's."}, "values": {"host_band_gap_in_HSE06_eV": 7.25, "stable_charges": [0, -2], "further_charges_may_be_stable": true, "transition_levels": [{"charges": "0/-2", "above_valence_band_eV": 5.43, "below_conduction_band_eV": 1.81}], "formation_energy_with_fermi_level_at_valence_band_top_eV": {"0": 1.17, "-1": 7.1, "-2": 12.03}, "formation_energy_with_fermi_level_in_mid_gap_eV": 1.17, "growth_for_these_energies": {"favours_the_defect": "most", "chemical_potentials_from_elements_at_0_K_eV": {"C": -1.89, "Si": -7.1}, "in_equilibrium_with": ["solid CO₂ from the Materials Project", "solid HfO₂ from the Materials Project"]}}, "bader_charges": {"method": "Bader's partition of r²SCAN's density in our DFT code, on VASP's structures and spins, in units of e. They are usually much smaller than formal charges.", "by_the_cell's_charge": {"+2": {"guest": 2.36, "atom_that_it_replaces": 3.32, "nearest_neighbours": [{"element": "O", "count": 3, "mean_charge": -1.08, "in_the_perfect_crystal": -1.53}]}, "+1": {"guest": 2.36, "atom_that_it_replaces": 3.32, "nearest_neighbours": [{"element": "O", "count": 3, "mean_charge": -1.29, "in_the_perfect_crystal": -1.53}]}, "0": {"guest": 2.04, "atom_that_it_replaces": 3.32, "nearest_neighbours": [{"element": "O", "count": 4, "mean_charge": -1.22, "in_the_perfect_crystal": -1.53}]}, "−2": {"guest": 0.9, "atom_that_it_replaces": 3.32, "nearest_neighbours": [{"element": "O", "count": 3, "mean_charge": -1.23, "in_the_perfect_crystal": -1.53}]}}}, "second_code": {"method": "Our DFT code repeated the stable states in r²SCAN as single points on VASP's structures and spins, with its own PAW files and its own energies of the elements. It then searched each for a lower electronic state, with the spin free and the atoms held. The structures, the band edges, any change in a larger supercell and any hydrogen-like estimate are taken from the first calculation, so those aren't checked.", "levels_above_valence_band": {"(0/−2)": {"VASP_eV": 5.43, "dft_eV": 5.51, "difference_as_percent_of_the_gap": 1.1}}, "formation_energy_from_the_elements_in_mid_gap": {"VASP_eV": 6.48, "dft_eV": 6.38, "difference_as_percent": -1.6}, "search_by_charge": {"+2": "It found no state more than 0.05 eV lower.", "+1": "It found no state more than 0.05 eV lower.", "0": "It found no state more than 0.05 eV lower.", "−2": "It found no state more than 0.05 eV lower."}}, "g0w0": {"method": "Our DFT code ran G₀W₀ from r²SCAN, without spin–orbit coupling, on the host's own cell, with a k-mesh of 3×3×3, and on the defect's closed shells, with the supercell's 96 sites and one k-point. A closed shell's quasiparticle gives the level with the atoms held, and our own code corrects that for the cell's size, taking its charge as a point. VASP's energy of the relaxation that follows is added where an electron leaves, and subtracted where one arrives. A level that takes several electrons at once is the mean of its steps. These levels weren't converged in the cell's size or checked against measurements, and a d or f level can depend strongly on the functional from which G₀W₀ starts.", "host's_gap_eV": 8.12, "levels": {"(0/−2)": {"r²SCAN's_level_as_percent_of_HSE06's_gap": 75, "G₀W₀'s_level_above_its_valence_band_eV": 6.1, "as_percent_of_its_gap": 75, "steps": [{"from_charge": 0, "to_charge": -1, "G₀W₀'s_level_with_the_atoms_held_eV": 8.05, "r²SCAN's_relaxation_energy_eV": 1.16, "change_in_a_larger_supercell_eV": 0.03}, {"from_charge": -2, "to_charge": -1, "G₀W₀'s_level_with_the_atoms_held_eV": 2.99, "r²SCAN's_relaxation_energy_eV": 2.29}]}}}}, "HSE06": {"method": {"name": "HSE06 supercell at one k-point, with the atoms relaxed from where r²SCAN left them after a search in PBEsol, and corrected for its size, with r²SCAN's changes of energy in a larger supercell of 252 atoms", "program": "Our DFT code, after the semilocal runs in VASP 6.6.1, with our own scripts for the search, the relaxations and the size correction", "known_error": "As it's run here, against 18 measured levels of s and p elements on a site (13 in Si or Ge), this method was 0.08 eV off on average, or 9% of the gap (36% at worst), and mostly too high, where guessing mid-gap is 32% off. That passed our mark. The tests of the method as it's run here weren't blind: the calculation, and our rules for which values count, were refined after results on those cases had been seen, though nothing was fitted to them."}, "values": {"host_band_gap_eV": 7.25, "stable_charges": null, "transition_levels": [{"charges": "+2/+1", "above_valence_band_eV": null, "below_conduction_band_eV": null}, {"charges": "+1/0", "above_valence_band_eV": null, "below_conduction_band_eV": null}, {"charges": "0/-2", "above_valence_band_eV": 5.61, "below_conduction_band_eV": 1.63}]}}, "DD-RSH-CAM": {"method": {"name": "DD-RSH-CAM supercell at one k-point, with the atoms relaxed from where r²SCAN left them after a search in PBEsol, and corrected for its size, with r²SCAN's changes of energy in a larger supercell of 252 atoms", "program": "Our DFT code, after the semilocal runs in VASP 6.6.1, with our own scripts for the search, the relaxations and the size correction", "known_error": "As it's run here, against 16 measured levels of s and p elements on a site (13 in Si or Ge), this method was 0.10 eV off on average, or 10% of the gap (42% at worst), and mostly too high, where guessing mid-gap is 31% off. That passed our mark. It gave no value for 2 more. The tests of the method as it's run here weren't blind: the calculation, and our rules for which values count, were refined after results on those cases had been seen, though nothing was fitted to them."}, "values": {"host_band_gap_eV": 8.89, "stable_charges": null, "transition_levels": [{"charges": "+2/+1", "above_valence_band_eV": null, "below_conduction_band_eV": null}, {"charges": "+1/0", "above_valence_band_eV": null, "below_conduction_band_eV": null}, {"charges": "0/-2", "above_valence_band_eV": 6.75, "below_conduction_band_eV": 2.15}]}}}, "agreement": "This defect has no settled list of stable charges in HSE06 or DD-RSH-CAM, so the functionals aren't compared on those, or on whether it has donor or acceptor levels. The one level that can be compared is (0/−2): r²SCAN, HSE06 and DD-RSH-CAM put it 75%, 77% and 76% of the way up their gaps, and differ by 2% of the gap. Levels that aren't settled in HSE06 and DD-RSH-CAM are left out of this comparison, and may differ more. These results aren't independent: the hybrids start from r²SCAN's structures and spins, or from each other's, and try no other charge, and r²SCAN takes HSE06's band edges.", "formation_energy_from_the_elements_in_mid_gap": {"about": "The guest comes from its element at 0 K, and any atom that it replaces returns to its own, so no compound limits their chemical potentials. The Fermi level is in the middle of HSE06's gap, and each method has its own lowest charge there. The elements have r²SCAN's structures and magnetic orders in each method, but for weak moments and moves worth under 0.05 eV, and any change that r²SCAN found in a larger supercell is added in each. Unless it's noted otherwise, the r²SCAN and rev-vdW-DF2 values are VASP's, shifted by our DFT code's difference from it on single points in r²SCAN. The HSE06 value comes from the same code and supercells as its levels, with no dispersion forces. The rev-vdW-DF2 value comes from single points in VASP on r²SCAN's structures and spins, at each charge within 0.5 eV of the lowest in r²SCAN. HSE06's and rev-vdW-DF2's formation energies haven't been checked against measurements.", "r²SCAN": {"program": "VASP, shifted towards our DFT code", "charge": 0, "energy_eV": 6.38}, "HSE06": {"program": "our DFT code", "charge": 0, "energy_eV": 6.12, "by_charge_with_fermi_level_at_valence_band_top_eV": {"0": 6.12, "−2": 17.34}}, "rev-vdW-DF2": {"program": "VASP, shifted towards our DFT code", "charge": 0, "energy_eV": 5.71}, "agreement": {"on_the_sign": "they agree", "spread_eV": 0.67, "spread_as_percent_of_the_mean_size": 11}}, "explaining_quantities": {"about": "These are for the first supercell, and the charges that came out stable, except those whose energy is only an estimate. Each functional relaxes from the last one's structure, and stops once it's predicted to gain under 8 meV more (16 in r²SCAN, after its first step), so distances may be a few hundredths of an Å off its own minimum, or still the last one's. One k-point can split bonds that should be equal, by as much as 6% for a soft centre in a narrow gap, and so a splitting of that size doesn't show a real distortion. A guest's move off its site may be false too. Orbitals are Kohn–Sham ones at the supercell's one k-point, which misses the band edges, and count from that functional's own valence-band top with no correction for the cell's charge, so they aren't transition levels. The nearest atoms needn't all be bonded.", "host_band_edges_on_r²SCAN's_structure_with_the_mean_potentials_aligned": {"r²SCAN": {"valence_band_top_eV": 0.0, "conduction_band_bottom_eV": 5.95}, "HSE06": {"valence_band_top_eV": -0.82, "conduction_band_bottom_eV": 6.43}}, "host_static_permittivity_in_r²SCAN_principal_values": [11.6, 11.6, 11.6], "r²SCAN": {"moments_and_shares": "within VASP's atomic spheres", "nearest_atoms_of_the_replaced_atom_Å": {"O": [1.63, 1.63, 1.63, 1.63]}, "by_charge": {"+2": {"is_settled": false, "nearest_atoms_Å": {"O": [1.26, 1.27, 1.33, 2.24]}, "guest_off_its_site_Å": 0.53, "largest_move_of_a_host_atom_Å": 1.75, "the_cell's_moment_μB": 0, "highest_filled_orbital": {"eV": 0.01, "percent_on_the_guest": 0}, "lowest_empty_orbital": {"eV": 4.39, "percent_on_the_guest": 19}}, "+1": {"is_settled": false, "nearest_atoms_Å": {"O": [1.29, 1.3, 1.3, 2.51]}, "guest_off_its_site_Å": 0.57, "largest_move_of_a_host_atom_Å": 0.35, "the_cell's_moment_μB": 1, "moment_on_the_guest_μB": 0.0, "highest_filled_orbital": {"eV": 0.04, "percent_on_the_guest": 0}, "lowest_empty_orbital": {"eV": 1.6, "percent_on_the_guest": 0}}, "0": {"no_atom_moved_in_this_functional": true, "nearest_atoms_Å": {"O": [1.41, 1.42, 1.42, 1.42]}, "guest_off_its_site_Å": 0.0, "largest_move_of_a_host_atom_Å": 0.22, "the_cell's_moment_μB": 0, "highest_filled_orbital": {"eV": 0.22, "percent_on_the_guest": 0}, "lowest_empty_orbital": {"eV": 5.88, "percent_on_the_guest": 0}}, "-2": {"nearest_atoms_Å": {"O": [1.4, 1.47, 1.47], "Si": [2.04]}, "guest_off_its_site_Å": 1.23, "largest_move_of_a_host_atom_Å": 0.36, "the_cell's_moment_μB": 0, "highest_filled_orbital": {"eV": 2.22, "percent_on_the_guest": 26}, "lowest_empty_orbital": {"eV": 5.92, "percent_on_the_guest": 0}}}}, "HSE06": {"moments_and_shares": "Hirshfeld's and Voronoi's, in our DFT code", "nearest_atoms_of_the_replaced_atom_Å": {"O": [1.62, 1.62, 1.62, 1.62]}, "by_charge": {"+2": {"is_settled": false, "nearest_atoms_Å": {"O": [1.25, 1.26, 1.32, 2.22]}, "guest_off_its_site_Å": 0.52, "largest_move_of_a_host_atom_Å": 1.74, "the_cell's_moment_μB": 0, "highest_filled_orbital": {"eV": 0.0, "percent_on_the_guest": 0}, "lowest_empty_orbital": {"eV": 5.82, "percent_on_the_guest": 16}}, "+1": {"is_settled": false, "nearest_atoms_Å": {"O": [1.28, 1.29, 1.29, 2.51]}, "guest_off_its_site_Å": 0.58, "largest_move_of_a_host_atom_Å": 0.34, "the_cell's_moment_μB": 1, "moment_on_the_guest_μB": 0.01, "highest_filled_orbital": {"eV": 0.0, "percent_on_the_guest": 0}, "lowest_empty_orbital": {"eV": 2.99, "percent_on_the_guest": 1}}, "0": {"is_settled": false, "nearest_atoms_Å": {"O": [1.41, 1.41, 1.41, 1.42]}, "guest_off_its_site_Å": 0.0, "largest_move_of_a_host_atom_Å": 0.22, "the_cell's_moment_μB": 0, "highest_filled_orbital": {"eV": 0.22, "percent_on_the_guest": 1}, "lowest_empty_orbital": {"eV": 7.17, "percent_on_the_guest": 1}}, "-2": {"is_settled": false, "nearest_atoms_Å": {"O": [1.4, 1.46, 1.46], "Si": [2.03]}, "guest_off_its_site_Å": 1.23, "largest_move_of_a_host_atom_Å": 0.37, "the_cell's_moment_μB": 0, "highest_filled_orbital": {"eV": 2.49, "percent_on_the_guest": 30}, "lowest_empty_orbital": {"eV": 7.2, "percent_on_the_guest": 0}}}}, "DD-RSH-CAM": {"moments_and_shares": "Hirshfeld's and Voronoi's, in our DFT code", "nearest_atoms_of_the_replaced_atom_Å": {"O": [1.61, 1.61, 1.61, 1.61]}, "by_charge": {"+2": {"is_settled": false, "nearest_atoms_Å": {"O": [1.24, 1.25, 1.3, 2.19]}, "guest_off_its_site_Å": 0.52, "largest_move_of_a_host_atom_Å": 1.77, "the_cell's_moment_μB": 0, "highest_filled_orbital": {"eV": -0.01, "percent_on_the_guest": 0}, "lowest_empty_orbital": {"eV": 7.48, "percent_on_the_guest": 6}}, "+1": {"is_settled": false, "nearest_atoms_Å": {"O": [1.27, 1.28, 1.28, 2.53]}, "guest_off_its_site_Å": 0.61, "largest_move_of_a_host_atom_Å": 0.34, "the_cell's_moment_μB": 1, "moment_on_the_guest_μB": 0.01, "highest_filled_orbital": {"eV": -0.01, "percent_on_the_guest": 0}, "lowest_empty_orbital": {"eV": 5.42, "percent_on_the_guest": 2}}, "0": {"is_settled": false, "nearest_atoms_Å": {"O": [1.4, 1.41, 1.41, 1.41]}, "guest_off_its_site_Å": 0.0, "largest_move_of_a_host_atom_Å": 0.22, "the_cell's_moment_μB": 0, "highest_filled_orbital": {"eV": 0.26, "percent_on_the_guest": 1}, "lowest_empty_orbital": {"eV": 8.82, "percent_on_the_guest": 0}}, "-2": {"is_settled": false, "nearest_atoms_Å": {"O": [1.39, 1.45, 1.46], "Si": [2.02]}, "guest_off_its_site_Å": 1.24, "largest_move_of_a_host_atom_Å": 0.36, "the_cell's_moment_μB": 0, "highest_filled_orbital": {"eV": 2.88, "percent_on_the_guest": 32}, "lowest_empty_orbital": {"eV": 8.83, "percent_on_the_guest": 0}}}}}, "structure": {"host": {"relaxed_in": "r²SCAN", "relaxed_by": "our DFT code", "origin_choice": 2, "cell": {"a": 6.581, "c": 5.971}, "sites": [["Hf", "4a", 0, 0.75, 0.125], ["Si", "4b", 0, 0.25, 0.375], ["O", "16h", 0, 0.0654, 0.1948]], "starting_structure": "a measured one from the Crystallography Open Database"}, "defect_in_r²SCAN": {"supercell_vectors_Å": [[6.581, -6.581, 5.971], [6.581, 6.581, 5.971], [-6.581, -6.581, 5.971]], "the_16_nearest_atoms_from_the_guest_by_charge_Å": {"+2, not settled": [["O", 0.76, -0.16, 0.99], ["O", 0.18, 0.63, -1.08], ["O", -1.21, -0.56, 0.02], ["O", -1.64, -0.7, 1.34], ["O", 0.91, 2.87, 0.44], ["O", -0.35, 1.64, 2.6], ["O", 2.99, 0.8, -0.41], ["Hf", -0.35, -0.42, 3.09], ["Hf", -0.28, -0.36, -3.13], ["O", -1.5, 2.77, 0.4], ["O", 1.76, -0.51, -2.6], ["Si", -0.31, 2.86, 1.52], ["Hf", -0.29, 2.94, -1.46], ["O", 2.9, -1.61, -0.37], ["Si", 2.97, -0.42, -1.49], ["Hf", 3.03, -0.4, 1.5]], "+1, not settled": [["O", -0.61, 0.0, 1.13], ["O", 0.31, -1.08, -0.66], ["O", 0.31, 1.08, -0.65], ["O", 1.83, 0.03, 1.72], ["Hf", 0.46, 0.0, -2.72], ["O", -1.62, 0.0, -2.27], ["O", -2.83, 1.21, -0.1], ["O", -2.83, -1.21, -0.1], ["Si", -2.84, 0.0, -1.2], ["O", 2.5, 0.0, -2.22], ["Hf", -2.85, 0.0, 1.78], ["Hf", 0.49, 0.0, 3.33], ["O", -0.76, 3.31, 0.73], ["O", -0.76, -3.31, 0.73], ["Hf", 0.45, -3.33, -1.14], ["Hf", 0.45, 3.33, -1.14]], "0": [["O", 0.0, 1.08, -0.91], ["O", 1.09, 0.0, 0.91], ["O", -1.09, 0.0, 0.91], ["O", 0.0, -1.09, -0.91], ["Hf", 0.0, 0.0, -2.89], ["Hf", 0.0, 0.0, 2.89], ["O", 0.0, 2.08, 2.57], ["O", 2.08, 0.0, -2.57], ["O", -2.08, 0.0, -2.57], ["O", 0.0, -2.08, 2.57], ["O", 3.31, 1.22, -0.42], ["O", 1.22, 3.31, 0.42], ["O", -1.22, 3.31, 0.42], ["O", -3.31, 1.22, -0.42], ["O", 1.22, -3.31, 0.42], ["O", 3.31, -1.22, -0.42]], "-2": [["O", 0.0, 0.15, -1.39], ["O", 1.11, -0.79, 0.55], ["O", -1.11, -0.79, 0.55], ["Si", 0.0, 1.84, 0.87], ["O", 0.0, 0.96, 2.27], ["O", 1.25, 2.28, -0.15], ["O", -1.26, 2.28, -0.15], ["Hf", 0.0, -1.12, 2.46], ["O", 0.0, -2.42, -1.73], ["Hf", 0.0, 2.2, -2.02], ["O", 3.31, 0.13, -0.96], ["O", -3.31, 0.13, -0.96], ["Hf", 3.2, -1.06, 0.92], ["Hf", -3.2, -1.06, 0.92], ["Hf", 0.0, -1.23, -3.28], ["O", 3.26, 0.99, 1.37]]}}}, "notes": {"on all the methods": ["Charges from +2 to −4 were calculated, in a supercell of 96 atoms whose images lie 11.1 Å apart. There, at one mean-value k-point, away from Γ, VASP relaxed 97 defect structures with PBEsol, and then, with r²SCAN, the best at each charge that the defect held. A relaxation stops, often at its first step in the second functional, once it is predicted to gain under 4 meV more in the first or 8 meV in the second (16 after its first step), and that gain is counted. One that runs out of steps may have up to 50 meV left. The size correction (after Kumagai and Oba) uses a static permittivity of 11.6. Of the structures in PBEsol, 60 began from random distortions, at charges of +2, +1, 0, −1 and −2. Where PBEsol left other forms near the best there, the lowest few were relaxed in r²SCAN too. Last, seven in PBEsol began from the best structure of a nearby charge. That stage, with its finds carried to nearby charges, lowered the first supercell's own state by 0.30 eV at +1.", "An electron that might trap itself beside it wasn't sought.", "This C has no valence electron left to give once the defect's charge is 0, so at +2 the further holes are on the host's atoms.", "Only the nearest neighbours are listed, so longer bonds may be left out.", "Every value leaves out spin–orbit coupling, which in r²SCAN hardly changes the host's gap.", "The host was relaxed with its symmetry kept. On a coarser k-mesh that both codes took, VASP's gap with the supercell's PAW files differs from our DFT code's in HSE06 by −0.108 eV (−1.5%), and in DD-RSH-CAM by −0.195 eV (−2.2%). The conduction-band bottom is set by our DFT code's gap, so depths below it from VASP's cells would change by as much against VASP's own.", "DD-RSH-CAM's share of exact exchange comes from the electronic permittivity in r²SCAN, and wasn't made self-consistent. Fitted to the screening in the random-phase approximation on r²SCAN's bands, its inverse range is 1.49 Å⁻¹.", "The search can still miss a lower structure. In 91 settled defects of a random sample, twelve further random starting structures at each charge that they held lowered the least energy at some Fermi level by over 0.1 eV in 11, in r²SCAN's first supercell. The median of those falls was 0.4 eV (17% of the gap), and the largest 1.9 eV. Counting unstable charges too, 27 of 424 states fell by over 0.1 eV. This record's values include no such further random structures.", "At a charge of +1, the stage with random starts replaced the search's earlier state, for a gain of under 0.5 eV. That earlier state didn't go on to any larger supercell or hybrid, where it could be the lower. ", "To scale any error here, 0.1 eV is 1.4% of this crystal's gap in HSE06. The tests and other runs of ours that the methods' notes cite mostly used earlier builds of the programs."], "on r²SCAN": ["Aligned by the mean electrostatic potential, HSE06's valence-band top lies 0.82 eV below r²SCAN's, and its conduction-band bottom 0.48 eV above r²SCAN's, whose gap is 5.95 eV with the supercell's settings. Unless it is said below, a deep level stays put while those edges move, so its depth changes by that edge's shift.", "With r²SCAN, VASP also relaxed the states that are stable or nearly so in a larger supercell, of 252 atoms whose images lie 14.5 Å apart, and corrected them likewise. That changed their energies by −0.01 eV at +2, 0.00 eV at +1, −0.02 eV at +1 with the hole trapped, −0.01 eV at +1 with the hole trapped in another way, −0.03 eV at 0, 0.00 eV at −1 and 0.00 eV at −2. The results include those changes, while the structures and the relaxation that follows a capture are the first cell's. Any other charge takes the change of the nearest one that was repeated without a trapped carrier. Counting from the valence-band top, the first cell alone gave (+2/+1) at 0.35 eV; (+1/0) at 1.20 eV; (0/−2) at 5.42 eV. Not all of that is settled.", "The level (0/−2) takes more than one electron at once (negative U), and there the charge −1 lies 0.51 eV higher.", "At a charge of 0, it has 4 O at 1.42 Å, where Si had 4 O at 1.62 Å. At a charge of +1, with one unpaired electron and 73% of the atoms' spin on one O, it has 3 O at 1.29 Å, where Si had 4 O at 1.62 Å (of which 1 O is now 2.51 Å away), and lies 0.6 Å off the site. At a charge of +2, it has 3 O at 1.26 to 1.33 Å, where Si had 4 O at 1.62 Å (of which 1 O is now 2.24 Å away), and lies 0.5 Å off the site, and one O atom has moved 1.8 Å off its site, and two O have formed a bond of 1.40 Å. At a charge of −2, it has 3 O at 1.40 to 1.47 Å, where Si had 4 O at 1.62 Å (of which 1 O is now 2.98 Å away), and lies 1.2 Å off the site.", "The following capture's numbers are only for information, and aren't settled, since the energy of one of its two charges isn't. At a charge of +1 the defect can capture an electron from the conduction-band bottom, which frees 6.07 eV. The atoms then move, by 5.1 amu^½ Å in mass-weighted distance, and give 1.89 eV to phonons, so the emission peaks at 4.19 eV. Of that relaxation, 0.32 eV is the correction for the cell's size, mostly for the ions' polarisation beyond it. The motion and its forces are only those within the cell. Any error in HSE06's gap passes into these energies. So this capture's relaxation probably includes a step from one well to another, which one pair of parabolas doesn't describe, and no phonon energy, Huang–Rhys factor, barrier or width is given.", "At a charge of +1, but for the move of the valence-band top to HSE06's, holes are bound hardly more deeply than in the perfect crystal, if at all, and may lie on the host. So that charge isn't counted. Whether a charge more positive than 0 is stable isn't known, since that turns on an energy that this method can't give.", "These numbers aren't settled, and are only for information. With the Fermi level at the valence-band top, the formation energy came out at −0.37 eV at a charge of +2 and −0.01 eV at +1. Counted from the valence-band top, the runs put the level (+2/+1) at 0.36 eV and the level (+1/0) at 1.17 eV.", "O₂ is taken as no richer than at 1000 K and 1 bar, and all else is at 0 K. With the Fermi level less than 1.23 eV below the conduction-band bottom its energy is below zero, so it would form until it had pushed the Fermi level back.", "HSE06 often makes so wide a gap too narrow, by a few tenths of an eV or, in the widest, by over 2 eV, so levels may lie further from one edge or both than is given, and one just inside the true gap may be missed. The edges' error also passes into the formation energies of charged states, and of those with a shallow or localised carrier.", "The chemical potentials rest on energies at 0 K in r²SCAN, by our DFT code, of the elements, the host and any competing phases, each relaxed within its symmetry and searched for lower magnetic states in small cells. Those phases were picked from lists of known and predicted crystals by earlier calculations and learned potentials' estimates, so one may have been missed. Unmeasured cells that seem to be only the host with a little of the guest weren't counted.", "The formation energy depends only on the difference between the two chemical potentials, and other pairs may give the same.", "The potentials depend on a compound that is made of molecules, and is counted as a solid at 0 K. If it's a gas in a real growth, the defect's cost could differ by an eV or more.", "Between the charges +2 and +1 this C's Bader charge changes by only 0.01 e, so the carriers that make that difference probably lie mostly on the host's atoms."], "on HSE06": ["Our DFT code then relaxed the perfect cell and six of the defect's structures in HSE06, on the same lattice. The perfect cell's atoms moved by up to 0.01 Å, which gained 0.07 eV, and the defect's structures were given the same moves beforehand. The valence-band top and the gap of 7.24 eV are HSE06's by our DFT code for the crystal's own cell, whose atoms were relaxed likewise, but on a k-mesh and with its symmetry kept. That hardly changed the gap.", "The study in r²SCAN has these doubts. At a charge of +1, but for the move of the valence-band top to HSE06's, holes are bound hardly more deeply than in the perfect crystal, if at all, and may lie on the host. So that charge isn't counted. Whether a charge more positive than 0 is stable isn't known, since that turns on an energy that this method can't give. The hybrid started only from its structures, so a level beside a charge of +1 isn't settled here either.", "At each structure's end our DFT code searched for a lower electronic state, with the net spin free. The atoms were held in that search, so it can miss a state that is lower only once they have moved. For the states that count it found none more than 0.03 eV lower.", "With r²SCAN, VASP also relaxed the states that are stable or nearly so in a larger supercell, of 252 atoms whose images lie 14.5 Å apart, and corrected them likewise. That changed their energies by −0.01 eV at +2, 0.00 eV at +1, −0.03 eV at 0, 0.00 eV at −1 and 0.00 eV at −2. HSE06 wasn't run in that cell, and its energies at those charges are given the same changes. Any other charge takes the change of the nearest one that was repeated without a trapped carrier. Where its own hole is spread and not trapped, that state takes the change of the one without it.", "As the Fermi level rises through the gap, the defect's charge seems to go from +2 to +1, then 0, then −2. (+2/+1) isn't settled, and came out 0.72 eV above the valence-band top and 6.53 eV below the conduction-band bottom. (+1/0) isn't settled, and came out 1.16 eV above the valence-band top and 6.08 eV below the conduction-band bottom. (0/−2) lies 5.61 eV above the valence-band top and 1.63 eV below the conduction-band bottom. It takes more than one electron at once (negative U), and there the charge −1 lies 0.62 eV higher.", "Counting from the valence-band top, the study from r²SCAN's energies, in the same gap, has (+2/+1) at 0.36 eV; (+1/0) at 1.17 eV; (0/−2) at 5.43 eV. Not all of that study's levels are settled.", "At a charge of 0, it has 4 O at 1.41 Å, where Si had 4 O at 1.62 Å. At a charge of +1, with one unpaired electron and 77% of the atoms' spin on one O, it has 3 O at 1.28 Å, where Si had 4 O at 1.62 Å (of which 1 O is now 2.51 Å away), and lies 0.6 Å off the site. At a charge of +2, it has 3 O at 1.25 to 1.32 Å, where Si had 4 O at 1.62 Å (of which 1 O is now 2.22 Å away), and lies 0.5 Å off the site, and one O atom has moved 1.7 Å off its site, and two O have formed a bond of 1.39 Å. At a charge of −2, it has 3 O at 1.40 to 1.46 Å, where Si had 4 O at 1.62 Å (of which 1 O is now 2.98 Å away), and lies 1.2 Å off the site.", "The defect's own relaxation in HSE06 gained 0.02 eV at +2, 0.03 eV at +1, 0.00 eV at 0, 0.02 eV at −1 and 0.02 eV at −2.", "The following capture's numbers are only for information, and aren't settled, since its level isn't. At a charge of +1 the defect can capture an electron from the conduction-band bottom, which frees 6.08 eV. The atoms then move, by 5.1 amu^½ Å in mass-weighted distance, and give 1.89 eV to phonons, so the emission peaks at 4.19 eV. Of that relaxation, 0.33 eV is the correction for the cell's size, mostly for the ions' polarisation beyond it. The motion and its forces are only those within the cell. Any error in HSE06's gap passes into these energies. So this capture's relaxation probably includes a step from one well to another, which one pair of parabolas doesn't describe, and no phonon energy, Huang–Rhys factor, barrier or width is given.", "HSE06 often makes so wide a gap too narrow, by a few tenths of an eV or, in the widest, by over 2 eV, so levels may lie further from one edge or both than is given, and one just inside the true gap may be missed.", "The search can miss holes that are trapped on separate anions, and the hybrid was given a further start for them only where its notes say so, on one choice of atoms. So a state with several holes may lie lower than any here, by some tenths of an eV or more, which would move or add levels on the valence band's side.", "At a charge of +2, some of the holes are in a bond between the host's own O atoms. In HSE06 the lowest such bond that we found in the perfect crystal, calculated likewise, has its own level (+2/0) 0.07 eV below the valence-band top."], "on DD-RSH-CAM": ["Our DFT code then relaxed the perfect cell and six of the defect's structures in DD-RSH-CAM, on the same lattice. The perfect cell's atoms moved by up to 0.01 Å, which gained 0.30 eV, and the defect's structures were given the same moves beforehand. The valence-band top and the gap of 8.89 eV are DD-RSH-CAM's by our DFT code for the crystal's own cell, whose atoms were relaxed likewise, but on a k-mesh and with its symmetry kept. That narrowed the gap by 0.03 eV. DD-RSH-CAM's share of exact exchange falls from 100% at short range to 27% at long range, which is the inverse of the crystal's electronic permittivity, and is half way between at 0.3 Å. Where a band edge is made of d levels whose shell isn't full, DD-RSH-CAM's gap can be far too wide: by 1 to 3 eV in the monoxides from MnO to NiO (Liu et al., 2020, J. Phys.: Condens. Matter 32, 015502). In our tests it is 0.7 eV too wide in TiO₂, whose shell is empty, and in LiCoO₂, whose cobalt has no moment, it is 6.5 eV where HSE06 gives 4.2.", "The study in r²SCAN has these doubts. At a charge of +1, but for the move of the valence-band top to HSE06's, holes are bound hardly more deeply than in the perfect crystal, if at all, and may lie on the host. So that charge isn't counted. Whether a charge more positive than 0 is stable isn't known, since that turns on an energy that this method can't give. The hybrid started only from its structures, so a level beside a charge of +1 isn't settled here either.", "At each structure's end our DFT code searched for a lower electronic state, with the net spin free. The atoms were held in that search, so it can miss a state that is lower only once they have moved. For the states that count it found none more than 0.03 eV lower.", "With r²SCAN, VASP also relaxed the states that are stable or nearly so in a larger supercell, of 252 atoms whose images lie 14.5 Å apart, and corrected them likewise. That changed their energies by −0.01 eV at +2, 0.00 eV at +1, −0.03 eV at 0, 0.00 eV at −1 and 0.00 eV at −2. DD-RSH-CAM wasn't run in that cell, and its energies at those charges are given the same changes. Any other charge takes the change of the nearest one that was repeated without a trapped carrier. Where its own hole is spread and not trapped, that state takes the change of the one without it.", "As the Fermi level rises through the gap, the defect's charge seems to go from +2 to +1, then 0, then −2. (+2/+1) isn't settled, and came out 1.66 eV above the valence-band top and 7.23 eV below the conduction-band bottom. (+1/0) isn't settled, and came out 2.67 eV above the valence-band top and 6.22 eV below the conduction-band bottom. (0/−2) lies 6.75 eV above the valence-band top and 2.15 eV below the conduction-band bottom. It takes more than one electron at once (negative U), and there the charge −1 lies 0.51 eV higher.", "Counting from the valence-band top, the study from r²SCAN's energies, in HSE06's gap of 7.2 eV, has (+2/+1) at 0.36 eV; (+1/0) at 1.17 eV; (0/−2) at 5.43 eV. That puts (+2/+1) 6.89 eV, (+1/0) 6.07 eV and (0/−2) 1.81 eV below HSE06's conduction-band bottom. Not all of that study's levels are settled.", "At a charge of 0, it has 4 O at 1.41 Å, where Si had 4 O at 1.61 Å. At a charge of +1, with one unpaired electron and 82% of the atoms' spin on one O, it has 3 O at 1.27 Å, where Si had 4 O at 1.61 Å (of which 1 O is now 2.53 Å away), and lies 0.6 Å off the site. At a charge of +2, it has 3 O at 1.24 to 1.30 Å, where Si had 4 O at 1.61 Å (of which 1 O is now 2.19 Å away), and lies 0.5 Å off the site, and one O atom has moved 1.8 Å off its site, and two O have formed a bond of 1.37 Å. At a charge of −2, it has 3 O at 1.39 to 1.46 Å, where Si had 4 O at 1.61 Å (of which 1 O is now 3.02 Å away), and lies 1.2 Å off the site.", "The defect's own relaxation in DD-RSH-CAM gained 0.06 eV at +2, 0.04 eV at +1, 0.01 eV at 0, 0.02 eV at −1 and 0.04 eV at −2.", "The following capture's numbers are only for information, and aren't settled, since its level isn't. At a charge of +1 the defect can capture an electron from the conduction-band bottom, which frees 6.22 eV. The atoms then move, by 5.4 amu^½ Å in mass-weighted distance, and give 1.82 eV to phonons, so the emission peaks at 4.40 eV. Of that relaxation, 0.34 eV is the correction for the cell's size, mostly for the ions' polarisation beyond it. The motion and its forces are only those within the cell. Any error in DD-RSH-CAM's gap passes into these energies. So this capture's relaxation probably includes a step from one well to another, which one pair of parabolas doesn't describe, and no phonon energy, Huang–Rhys factor, barrier or width is given.", "The search can miss holes that are trapped on separate anions, and the hybrid was given a further start for them only where its notes say so, on one choice of atoms. So a state with several holes may lie lower than any here, by some tenths of an eV or more, which would move or add levels on the valence band's side.", "At a charge of +2, some of the holes are in a bond between the host's own O atoms. In DD-RSH-CAM the lowest such bond that we found in the perfect crystal, calculated likewise, has its own level (+2/0) 0.98 eV above the valence-band top."]}, "run_times": ["HSE06 single point, with a search for lower states, in our DFT code (96 atoms): 19 s on one H200.", "HSE06 relaxation, with a search for lower states, in our DFT code (96 atoms): 14 s on one H200.", "HSE06 band edges of the host in our DFT code (12 atoms): 18 s on 16 vCPUs (AMD EPYC).", "HSE06 relaxation of the host's own cell in our DFT code (12 atoms): 39 s on 8 vCPUs (AMD EPYC).", "HSE06 band edges of the host in our DFT code (12 atoms): 88 s on 8 vCPUs (Intel Xeon).", "HSE06 relaxation, with a search for lower states, in our DFT code, 6 runs (96 atoms): 1,026 to 5,181 s each on 8 vCPUs (Intel Xeon).", "DD-RSH-CAM single point, with a search for lower states, in our DFT code (96 atoms): 42 s on one H200.", "DD-RSH-CAM relaxation, with a search for lower states, in our DFT code (96 atoms): 26 s on one H200.", "DD-RSH-CAM band edges of the host in our DFT code (12 atoms): 33 s on 16 vCPUs (AMD EPYC).", "DD-RSH-CAM relaxation of the host's own cell in our DFT code (12 atoms): 637 s on 8 vCPUs (Intel Xeon).", "DD-RSH-CAM band edges of the host in our DFT code (12 atoms): 148 s on 8 vCPUs (Intel Xeon).", "DD-RSH-CAM relaxation, with a search for lower states, in our DFT code, 6 runs (96 atoms): 1,757 to 11,126 s each on 8 vCPUs (Intel Xeon).", "HSE06 single point, with a search for lower states, in our DFT code (96 atoms): 370 s on 8 vCPUs (Intel Xeon).", "DD-RSH-CAM single point, with a search for lower states, in our DFT code (96 atoms): 603 s on 8 vCPUs (Intel Xeon).", "HSE06 single point of a reference in our DFT code, 2 runs (2 to 4 atoms): 11 to 24 s each on 8 vCPUs (AMD EPYC).", "r²SCAN single point, with a search for lower states, in our DFT code, 5 runs (96 atoms): 99 to 224 s each on 8 vCPUs (AMD EPYC, Intel Xeon).", "r²SCAN single point of a reference in our DFT code, 2 runs (2 to 4 atoms): 3 to 4 s each on 8 vCPUs (AMD EPYC).", "G₀W₀ of the host in our DFT code (12 atoms): 10 s on 16 vCPUs (AMD EPYC).", "G₀W₀ of a doped supercell in our DFT code, 3 runs (96 atoms): 94 to 127 s each on 16 vCPUs (Intel Xeon)."]}